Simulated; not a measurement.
{"molecule": "Al(NMe2)3", "what": "The cross section and rate for the ionisation of tris(dimethylamido)aluminium by electrons, with its polarisability, in the gas", "formula": "C6H18AlN3", "ligands": {"NMe2": "dimethylamido"}, "about": "Each species is calculated as one molecule in vacuum, in its lowest form found. Molecules are chosen to fill series, and some have never been made.", "series": ["The ions of M(NMe2)3, in the gas", "The ions of Al(NMe2)2X, in the gas", "The ions of AlX3, in the gas", "The ions of AlH₃₋ₙ(NMe2)ₙ, in the gas", "The ions of AlMe₃₋ₙ(NMe2)ₙ, in the gas", "The ions of AlCl₃₋ₙ(NMe2)ₙ, in the gas", "The ions of Al(NMe2)ₙ, in the gas"], "method": {"structure": "The lowest form found of the neutral, a singlet, from starts that the learned potential OrbMol-v2 proposed. It was relaxed in ωB97X-D3(BJ), in PySCF.", "cross_section": "The binary-encounter-Bethe (BEB) model of Kim and Rudd (Phys. Rev. A 50, 3954), a formula with no fitted constant, on the binding and kinetic energies of Hartree–Fock orbitals from PySCF 2.15.1. Those are in def2-TZVP. The level with the largest share (95%) of the orbital that ωB97X-D3(BJ)'s ion lacks is moved to ωB97M-V's vertical ionisation energy, as is any that lies above that, and the others keep Hartree–Fock's energies, which are often too deep. The rates depend strongly on those levels, so they're rougher than the peak. It's the total over all the ions that a collision gives, but leaves out excitation followed by autoionisation. Orbitals of like energies are listed together. Atoms beyond Ne have that basis uncontracted, and SBKJC core potentials, after Huo and Kim (Chem. Phys. Lett. 319, 576). Ionisation from those cores is left out.", "on_G₀W₀'s_levels": "The same sum, on ωB97X-D3(BJ)'s orbitals in that basis, with their binding energies from PySCF's G₀W₀ (density-fitted, by analytic continuation), and with no level moved. Each estimates a band of the photoelectron spectrum, without spin–orbit coupling, though beyond about 20 eV a real band often breaks up into satellites. Levels that DFT puts deeper than 40 eV only keep DFT's energies, and are marked so. A level's make-up is Löwdin's, in the free atoms' orbitals.", "dipole_and_polarisability": "ωB97M-V without its VV10 term, in PySCF, with all electrons in x2c-TZVPPall and diffuse functions. The polarisability is the electronic part alone, from the dipole in small static fields."}, "checks_against_measurements": ["On 13 measured peak cross sections of main-group molecules (etchants, CO2 and halides of Si, Ga, Ge and Sn), BEB on Hartree–Fock's levels is off by a mean of 1.54 Å² (20.6%), and it misses the limits that were set beforehand (20% in values, 50% in their differences, and 85% of those with the right sign). Its mean signed error is -9.8%, and its largest is 3.71 Å². Its differences between related molecules are 38% off, and 10 of the 11 that are clearly not zero have the right sign. On those 13, BEB on G₀W₀'s levels is off by 22.7%, and misses the limits too. On 7 more (alcohols, oxides of nitrogen and C2H2), which are too few to judge, the two are off by 12.5% and 20.6%, or 16.1% and 19.5% with a rough value for SiMe4.", "The rates, and the cross sections away from the peak, aren't checked.", "On 240 measured photoelectron bands up to 20 eV, of 50 small closed-shell molecules with no metal (matched in order), G₀W₀ is off by a mean of 0.24 eV (1.6%) and at most 1.0 eV, which passes the limit of 3% that was set beforehand. On 58 measured first bands of closed shells, many with heavy atoms, G₀W₀ is off by a mean of 0.15 eV (1.3%) and at most 0.5 eV, which passes the limit of 3% that was set beforehand. Radicals' aren't checked.", "On 16 measured polarisabilities (of hydrides, halides, three metallocenes and OsO4), ωB97M-V is off by a mean of 0.31 Å³ (3.6%), which passes the limit of 6% that was set beforehand, as do its trends. It had no case like this one, so this counts as unchecked."], "vertical_ionisation_energy_eV": {"ωB97M-V": 7.92, "PBE0-D3(BJ)": 7.45, "r²SCAN-D4": 7.12, "B2GP-PLYP-D3(BJ)": 7.91, "CCSD(T)": 7.97}, "Hartree–Fock_orbitals_[binding_eV,kinetic_eV,electrons]": [[9.1, 40.5, 4, "moved to the ionisation energy"], [9.6, 36.5, 2], [12.4, 39.1, 4], [13.6, 33.1, 8], [14.4, 27.5, 6], [15.9, 34.1, 6], [16.4, 26.9, 6], [17.0, 27.5, 4], [17.9, 27.6, 2], [22.3, 39.0, 4], [22.7, 36.6, 2], [25.5, 36.7, 6], [31.8, 46.3, 6], [305.9, 436.0, 12], [422.2, 601.9, 6]], "BEB_cross_section_Å²": {"8 eV": 0.0306, "10 eV": 0.887, "12 eV": 1.92, "15 eV": 4.01, "20 eV": 9.46, "30 eV": 17.8, "50 eV": 24.9, "70 eV": 26.4, "100 eV": 25.7, "200 eV": 20.4, "500 eV": 11.9, "1000 eV": 7.2}, "its_peak": {"eV": 74, "Å²": 26.4}, "BEB_rate_coefficient_for_Maxwellian_electrons_m³_per_s": {"kT = 2 eV": {"value": 1.1e-15, "with_the_methods'_highest_and_lowest_ionisation_energies": [1e-15, 1.7e-15]}, "kT = 3 eV": {"value": 6.6e-15, "with_the_methods'_highest_and_lowest_ionisation_energies": [6.5e-15, 8.8e-15]}, "kT = 5 eV": {"value": 3.7e-14, "with_the_methods'_highest_and_lowest_ionisation_energies": [3.7e-14, 4.3e-14]}, "kT = 10 eV": {"value": 1.8e-13, "with_the_methods'_highest_and_lowest_ionisation_energies": [1.8e-13, 2e-13]}}, "on_G₀W₀'s_levels": {"G₀W₀_levels_[binding_eV,kinetic_eV,electrons,make-up]": [[8.2, 41.6, 4, "75% N 2p"], [8.8, 36.5, 2, "61% N 2p"], [11.5, 40.6, 4, "46% N 2p, 23% C 2p"], [12.8, 33.4, 8, "48% C 2p, 32% H 1s"], [13.6, 28.1, 6, "59% C 2p, 37% H 1s"], [14.8, 34.9, 6, "49% C 2p, 28% N 2p"], [15.2, 27.3, 6, "52% C 2p, 25% H 1s"], [15.7, 27.9, 4, "47% C 2p, 23% N 2p"], [16.5, 27.7, 2, "39% C 2p, 32% N 2p"], [20.0, 39.3, 6, "31% H 1s, 22% C 2s"], [22.6, 37.9, 6, "47% C 2s, 32% H 1s"], [27.1, 47.0, 6, "43% N 2s, 26% C 2s"], [279.9, 435.5, 12, "99% C 1s", "DFT's"], [391.2, 601.4, 6, "100% N 1s", "DFT's"]], "BEB_cross_section_Å²": {"10 eV": 0.859, "12 eV": 1.98, "15 eV": 4.68, "20 eV": 11.1, "30 eV": 20.5, "50 eV": 27.8, "70 eV": 29.3, "100 eV": 28.3, "200 eV": 22.2, "500 eV": 12.9, "1000 eV": 7.79}, "its_peak": {"eV": 72, "Å²": 29.3}, "BEB_rate_coefficient_for_Maxwellian_electrons_m³_per_s": {"kT = 2 eV": 1.1e-15, "kT = 3 eV": 7.4e-15, "kT = 5 eV": 4.3e-14, "kT = 10 eV": 2.1e-13}, "agreement": "Its first level, at 8.20 eV, is 4% above ωB97M-V's vertical ionisation energy. Its peak is 11% above that on Hartree–Fock's levels, and its rate at kT = 3 eV is 11% above theirs."}, "in_ωB97M-V": {"dipole_moment_D": 0.0, "mean_polarisability_Å³": 19.2}, "atoms_in_ωB97X-D3(BJ)_Å": "Al 0.000 0.000 0.000; C 1.503 2.397 -0.342; N 0.895 1.433 0.553; C 1.095 1.767 1.949; H 1.308 2.131 -1.393; H 1.102 3.417 -0.177; H 2.602 2.453 -0.207; H 2.172 1.831 2.203; H 0.647 1.002 2.601; H 0.640 2.743 2.212; C -1.669 -2.090 0.981; N -1.282 -0.695 1.017; C -2.055 0.073 1.972; H -1.046 -2.650 0.267; H -2.728 -2.220 0.677; H -1.554 -2.572 1.972; H -1.921 -0.298 3.009; H -1.758 1.132 1.954; H -3.140 0.028 1.749; C -0.575 -1.476 -2.369; N 0.382 -0.733 -1.574; C 1.684 -0.652 -2.203; H -0.257 -2.527 -2.526; H -0.711 -1.024 -3.372; H -1.560 -1.494 -1.879; H 2.394 -0.106 -1.562; H 2.111 -1.657 -2.392; H 1.642 -0.128 -3.180", "run_times": ["ωB97X-D3(BJ) relaxations of a neutral species, with its vibrations, and its single points in four functionals and with spin–orbit coupling, and its ions at that structure, its Hartree–Fock orbitals and its dipole in small fields, in PySCF (28 atoms): 1,173 s on 16 vCPUs (AMD EPYC).", "ωB97X-D3(BJ) single points of a neutral and its cation, with the neutral's Hartree–Fock orbitals and G0W0 levels, in PySCF (28 atoms): 212 s on 16 vCPUs (AMD EPYC)."]}